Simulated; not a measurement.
{"material": "RuAl(110) on PtSi(210) (MnP structure)", "family": "metal films on ceramics with which they would react", "design": {"metal": "RuAl(110)", "substrate": "PtSi(210)"}, "interface": "RuAl(110) on PtSi(210) (MnP structure)", "metal_structure": "caesium chloride", "model": "A clean film on a clean face, at 0 K. It is strained to a common cell with at least six of its atoms to a layer, and never to a smaller one or a multiple of that, even where the two lattices match, so it usually meets the face at many different sites. The work of adhesion is the work to part them, or twice the metal's surface energy if that is less. The contact angle follows from it by the Young–Dupré equation.", "method": "r²SCAN+rVV10 with PAW at 450 eV, in the DFT code. The learned potential PET-MAD searched for the face's reconstruction and the film's placing, and DFT relaxed the lowest that it found, with the ceramic's lower half held and the film's outer layers rigid. There is no dipole correction. Each material's crystal and surface energy, and an insulator's band edges, were calculated once beforehand, and aren't among this design's timed runs.", "check_against_measurements": {"summary": "This method failed its check. On 45 pairs that would react, changes in the work of adhesion were 1.3 J/m² from those of liquid drops, mostly read at second hand, where 0.45 was allowed and predicting none gives 0.94. Under half of the large changes had the right sign. The drops' works were divided by 0.78, for temperature. A real drop lies on the products of its reaction, while this film lies on the unreacted crystal. The angle was not scored, and the height and any barrier are unchecked.", "properties": {}}, "warnings": ["The film is perfectly ordered, and none of its elements is let gather at a face. Its contact angle is only formal."], "work_of_adhesion_J_per_m2": 3.18, "work_to_part_J_per_m2": 3.18, "work_to_part_before_sides_relax_J_per_m2": 3.98, "work_to_part_by_PET_MAD_J_per_m2": 2.57, "given_back_as_sides_relax_J_per_m2": {"film": 0.34, "ceramic": 0.46}, "contact_angle_degrees": 80, "metal_surface_energy_J_per_m2": 2.7, "ceramic_surface_energy_mean_of_both_faces_J_per_m2": 1.63, "first_layer_above_highest_ceramic_atom_angstrom": 1.74, "first_layer_to_nearest_ceramic_atom": {"Al–Si": {"least_angstrom": 2.46, "mean_angstrom": 2.83, "film_atoms": 9, "film_atoms_near_the_least": 5, "near_means_within_angstrom": 0.35}, "Al–Pt": {"least_angstrom": 2.52, "mean_angstrom": 2.76, "film_atoms": 9, "film_atoms_near_the_least": 6, "near_means_within_angstrom": 0.35}, "Ru–Si": {"least_angstrom": 2.3, "mean_angstrom": 2.39, "film_atoms": 9, "film_atoms_near_the_least": 9, "near_means_within_angstrom": 0.35}, "Ru–Pt": {"least_angstrom": 2.65, "mean_angstrom": 2.89, "film_atoms": 9, "film_atoms_near_the_least": 5, "near_means_within_angstrom": 0.35}}, "in_the_top_angstrom_of_a_cell_of_the_bare_face": "2 Si and 2 Pt", "area_angstrom2": 108.2, "film_principal_strains": [0.0212, -0.0604], "angle_as_laid_between_film_shortest_in_plane_bond_and_face_shortest_repeat_degrees": 37.5, "k_mesh": [3, 2, 1], "crystals": ["PtSi is indexed in Pnma, with a = 5.602 Å, b = 3.598 Å, c = 5.934 Å, as DFT relaxed it. It started from the Crystallography Open Database's entry 2106969, which PET-MAD relaxed first.", "RuAl is indexed in Pm-3m, with a = 2.977 Å, as DFT relaxed it. It started from the Crystallography Open Database's entry 1527371, which PET-MAD relaxed first."], "structure_relaxed_by_PET_MAD": {"cell_angstrom": [[-9.12, 0.0, 0.0], [0.0, -11.868, 0.0], [0.0, 0.0, 27.343]], "elements": ["Si", "Si", "Si", "Si", "Pt", "Pt", "Pt", "Pt", "Pt", "Pt", "Pt", "Pt", "Si", "Si", "Si", "Si", "Si", "Si", "Si", "Si", "Pt", "Pt", "Pt", "Pt", "Pt", "Pt", "Pt", "Pt", "Si", "Si", "Si", "Si", "Si", "Si", "Si", "Si", "Pt", "Pt", "Pt", "Pt", "Pt", "Pt", "Pt", "Pt", "Si", "Si", "Si", "Si", "Si", "Si", "Si", "Si", "Pt", "Pt", "Pt", "Pt", "Pt", "Pt", "Pt", "Pt", "Si", "Si", "Si", "Si", "Al", "Al", "Al", "Al", "Al", "Al", "Al", "Al", "Al", "Ru", "Ru", "Ru", "Ru", "Ru", "Ru", "Ru", "Ru", "Ru", "Al", "Al", "Al", "Al", "Al", "Al", "Al", "Al", "Al", "Ru", "Ru", "Ru", "Ru", "Ru", "Ru", "Ru", "Ru", "Ru", "Al", "Al", "Al", "Al", "Al", "Al", "Al", "Al", "Al", "Ru", "Ru", "Ru", "Ru", "Ru", "Ru", "Ru", "Ru", "Ru", "Al", "Al", "Al", "Al", "Al", "Al", "Al", "Al", "Al", "Ru", "Ru", "Ru", "Ru", "Ru", "Ru", "Ru", "Ru", "Ru"], "positions_angstrom": [[-1.328, -2.23, 5.5], [-1.328, -8.164, 5.5], [-5.888, -0.741, 5.501], [-5.888, -6.675, 5.501], [-3.506, -1.153, 5.881], [-3.506, -7.087, 5.881], [-8.067, -1.817, 5.883], [-8.067, -7.752, 5.883], [-4.966, -4.889, 6.846], [-4.966, -10.823, 6.846], [-0.406, -4.015, 6.846], [-0.406, -9.949, 6.846], [-2.42, -5.294, 6.981], [-2.42, -11.229, 6.981], [-6.98, -3.608, 6.982], [-6.98, -9.543, 6.982], [-8.96, -0.367, 7.447], [-8.96, -6.301, 7.447], [-4.399, -2.604, 7.444], [-4.399, -8.538, 7.444], [-6.331, -1.231, 8.015], [-6.331, -7.165, 8.015], [-1.772, -1.738, 8.015], [-1.772, -7.672, 8.015], [-7.828, -4.789, 8.986], [-7.828, -10.723, 8.986], [-3.268, -4.112, 8.986], [-3.268, -10.047, 8.986], [-5.278, -5.445, 9.333], [-5.278, -11.379, 9.333], [-0.718, -3.456, 9.333], [-0.718, -9.39, 9.333], [-7.147, -2.477, 9.867], [-7.214, -8.453, 9.769], [-2.693, -0.488, 9.823], [-2.641, -6.403, 9.774], [-0.029, -1.163, 10.129], [-0.025, -7.111, 10.191], [-4.67, -1.818, 10.088], [-4.655, -7.691, 10.127], [-1.583, -4.779, 11.128], [-1.545, -10.702, 11.179], [-6.134, -4.193, 11.164], [-6.069, -9.957, 11.172], [-8.083, -5.624, 11.727], [-7.902, -11.47, 11.532], [-3.607, -3.424, 11.584], [-3.571, -9.365, 11.45], [-5.232, -0.846, 13.335], [-5.443, -6.488, 12.118], [-0.931, -2.47, 11.946], [-0.826, -8.363, 12.126], [-2.919, -1.261, 12.278], [-2.929, -7.166, 12.233], [-7.394, -1.78, 12.319], [-7.326, -7.673, 12.8], [-4.624, -4.672, 13.382], [-3.631, -10.722, 13.313], [-9.222, -4.192, 13.296], [-8.687, -10.053, 13.242], [-2.172, -5.457, 13.651], [-1.338, -11.664, 13.523], [-6.872, -3.793, 13.565], [-5.985, -9.744, 13.592], [-11.856, -11.746, 15.629], [-7.706, -10.389, 15.574], [-12.848, -9.069, 15.415], [-10.638, -14.342, 15.392], [-6.676, -13.056, 15.52], [-9.639, -17.017, 15.602], [-14.692, -15.679, 15.678], [-8.716, -19.654, 15.292], [-13.691, -18.293, 15.431], [-14.389, -11.101, 15.393], [-10.386, -9.742, 15.364], [-6.194, -8.32, 15.401], [-13.233, -13.767, 15.151], [-9.212, -12.343, 15.34], [-12.133, -16.29, 15.552], [-8.121, -14.96, 15.48], [-11.204, -19.021, 15.316], [-7.122, -17.62, 15.055], [-13.753, -12.402, 17.556], [-9.728, -11.047, 17.53], [-14.8, -9.725, 17.561], [-12.745, -14.998, 17.632], [-8.685, -13.678, 17.61], [-11.69, -17.689, 17.577], [-7.656, -16.352, 17.544], [-10.739, -8.439, 17.58], [-6.678, -18.948, 17.586], [-12.285, -10.393, 17.619], [-8.21, -9.06, 17.579], [-13.265, -19.632, 17.576], [-11.209, -13.058, 17.589], [-7.171, -11.711, 17.629], [-10.188, -15.669, 17.636], [-6.147, -14.348, 17.644], [-9.18, -18.345, 17.574], [-14.242, -17.022, 17.627], [-11.729, -11.721, 19.738], [-7.676, -10.402, 19.738], [-12.742, -9.084, 19.738], [-10.716, -14.358, 19.738], [-6.662, -13.04, 19.738], [-9.702, -16.996, 19.738], [-14.769, -15.677, 19.738], [-8.689, -19.633, 19.738], [-13.756, -18.314, 19.738], [-14.262, -11.062, 19.738], [-10.209, -9.743, 19.738], [-6.156, -8.424, 19.738], [-13.249, -13.699, 19.738], [-9.196, -12.38, 19.738], [-12.236, -16.336, 19.738], [-8.182, -15.018, 19.738], [-11.222, -18.974, 19.738], [-7.169, -17.655, 19.738], [-13.756, -12.38, 21.843], [-9.702, -11.062, 21.843], [-14.769, -9.743, 21.843], [-12.742, -15.018, 21.843], [-8.689, -13.699, 21.843], [-11.729, -17.655, 21.843], [-7.676, -16.336, 21.843], [-10.716, -8.424, 21.843], [-6.662, -18.974, 21.843], [-12.236, -10.402, 21.843], [-8.182, -9.084, 21.843], [-13.249, -19.633, 21.843], [-11.222, -13.04, 21.843], [-7.169, -11.721, 21.843], [-10.209, -15.677, 21.843], [-6.156, -14.358, 21.843], [-9.196, -18.314, 21.843], [-14.262, -16.996, 21.843]]}, "structure_relaxed_by_DFT": {"cell_angstrom": [[-9.12, 0.0, 0.0], [0.0, -11.868, 0.0], [0.0, 0.0, 27.343]], "elements": ["Si", "Si", "Si", "Si", "Pt", "Pt", "Pt", "Pt", "Pt", "Pt", "Pt", "Pt", "Si", "Si", "Si", "Si", "Si", "Si", "Si", "Si", "Pt", "Pt", "Pt", "Pt", "Pt", "Pt", "Pt", "Pt", "Si", "Si", "Si", "Si", "Si", "Si", "Si", "Si", "Pt", "Pt", "Pt", "Pt", "Pt", "Pt", "Pt", "Pt", "Si", "Si", "Si", "Si", "Si", "Si", "Si", "Si", "Pt", "Pt", "Pt", "Pt", "Pt", "Pt", "Pt", "Pt", "Si", "Si", "Si", "Si", "Al", "Al", "Al", "Al", "Al", "Al", "Al", "Al", "Al", "Ru", "Ru", "Ru", "Ru", "Ru", "Ru", "Ru", "Ru", "Ru", "Al", "Al", "Al", "Al", "Al", "Al", "Al", "Al", "Al", "Ru", "Ru", "Ru", "Ru", "Ru", "Ru", "Ru", "Ru", "Ru", "Al", "Al", "Al", "Al", "Al", "Al", "Al", "Al", "Al", "Ru", "Ru", "Ru", "Ru", "Ru", "Ru", "Ru", "Ru", "Ru", "Al", "Al", "Al", "Al", "Al", "Al", "Al", "Al", "Al", "Ru", "Ru", "Ru", "Ru", "Ru", "Ru", "Ru", "Ru", "Ru"], "positions_angstrom": [[-1.328, -2.23, 5.5], [-1.328, -8.164, 5.5], [-5.888, -0.741, 5.501], [-5.888, -6.675, 5.501], [-3.506, -1.153, 5.881], [-3.506, -7.087, 5.881], [-8.067, -1.817, 5.883], [-8.067, -7.752, 5.883], [-4.966, -4.889, 6.846], [-4.966, -10.823, 6.846], [-0.406, -4.015, 6.846], [-0.406, -9.949, 6.846], [-2.42, -5.294, 6.981], [-2.42, -11.229, 6.981], [-6.98, -3.608, 6.982], [-6.98, -9.543, 6.982], [-8.96, -0.367, 7.447], [-8.96, -6.301, 7.447], [-4.399, -2.604, 7.444], [-4.399, -8.538, 7.444], [-6.331, -1.231, 8.015], [-6.331, -7.165, 8.015], [-1.772, -1.738, 8.015], [-1.772, -7.672, 8.015], [-7.828, -4.789, 8.986], [-7.828, -10.723, 8.986], [-3.268, -4.112, 8.986], [-3.268, -10.047, 8.986], [-5.278, -5.445, 9.333], [-5.278, -11.379, 9.333], [-0.718, -3.456, 9.333], [-0.718, -9.39, 9.333], [-7.19, -2.472, 9.846], [-7.236, -8.451, 9.772], [-2.735, -0.498, 9.814], [-2.683, -6.414, 9.776], [-0.037, -1.165, 10.109], [-0.039, -7.137, 10.227], [-4.699, -1.83, 10.096], [-4.7, -7.693, 10.152], [-1.604, -4.783, 11.1], [-1.58, -10.714, 11.144], [-6.163, -4.161, 11.129], [-6.084, -9.981, 11.167], [-8.109, -5.56, 11.662], [-7.915, -11.492, 11.48], [-3.61, -3.436, 11.555], [-3.562, -9.345, 11.431], [-5.325, -0.879, 13.235], [-5.485, -6.509, 12.147], [-0.932, -2.424, 11.964], [-0.895, -8.377, 12.135], [-2.952, -1.286, 12.257], [-2.953, -7.16, 12.237], [-7.546, -1.776, 12.44], [-7.433, -7.681, 12.661], [-4.654, -4.651, 13.328], [-3.766, -10.774, 13.213], [-9.238, -4.19, 13.255], [-8.708, -10.082, 13.177], [-2.194, -5.42, 13.598], [-1.433, -11.588, 13.458], [-6.886, -3.809, 13.517], [-6.11, -9.778, 13.562], [-11.898, -11.729, 15.56], [-7.744, -10.387, 15.51], [-12.887, -9.061, 15.283], [-10.711, -14.329, 15.257], [-6.636, -13.064, 15.446], [-9.668, -17.027, 15.54], [-14.714, -15.676, 15.613], [-8.764, -19.655, 15.231], [-13.69, -18.279, 15.346], [-14.423, -11.074, 15.351], [-10.395, -9.759, 15.318], [-6.229, -8.262, 15.294], [-13.254, -13.75, 15.057], [-9.15, -12.41, 15.097], [-12.172, -16.278, 15.495], [-8.189, -14.894, 15.397], [-11.235, -19.037, 15.215], [-7.161, -17.619, 14.98], [-13.776, -12.394, 17.483], [-9.74, -11.061, 17.433], [-14.841, -9.716, 17.48], [-12.783, -14.987, 17.562], [-8.71, -13.672, 17.548], [-11.705, -17.695, 17.498], [-7.681, -16.348, 17.452], [-10.76, -8.428, 17.501], [-6.7, -18.952, 17.515], [-12.306, -10.376, 17.527], [-8.243, -9.056, 17.489], [-13.293, -19.637, 17.47], [-11.22, -13.062, 17.483], [-7.197, -11.719, 17.531], [-10.217, -15.659, 17.518], [-6.18, -14.351, 17.552], [-9.194, -18.346, 17.498], [-14.255, -17.031, 17.537], [-11.754, -11.717, 19.634], [-7.701, -10.399, 19.634], [-12.767, -9.08, 19.634], [-10.741, -14.355, 19.634], [-6.687, -13.036, 19.634], [-9.727, -16.992, 19.634], [-14.794, -15.673, 19.634], [-8.714, -19.63, 19.634], [-13.781, -18.311, 19.634], [-14.288, -11.058, 19.634], [-10.234, -9.739, 19.634], [-6.181, -8.42, 19.634], [-13.274, -13.695, 19.634], [-9.221, -12.377, 19.634], [-12.261, -16.333, 19.634], [-8.207, -15.014, 19.634], [-11.247, -18.97, 19.634], [-7.194, -17.651, 19.634], [-13.781, -12.377, 21.739], [-9.727, -11.058, 21.739], [-14.794, -9.739, 21.739], [-12.767, -15.014, 21.739], [-8.714, -13.695, 21.739], [-11.754, -17.652, 21.739], [-7.701, -16.333, 21.739], [-10.741, -8.42, 21.739], [-6.687, -18.97, 21.739], [-12.261, -10.398, 21.739], [-8.207, -9.08, 21.739], [-13.274, -19.63, 21.739], [-11.247, -13.036, 21.739], [-7.194, -11.717, 21.739], [-10.234, -15.673, 21.739], [-6.181, -14.355, 21.739], [-9.221, -18.311, 21.739], [-14.288, -16.992, 21.739]]}, "notes_on_the_results": {"warnings": ["By PET-MAD's energies of known phases, these two would react, by 0.18 eV an atom. This is their contact before any new phase has grown."]}, "run_times": ["search of a film's placings with PET-MAD (136 atoms): 133 s on 16 vCPUs (Intel Xeon).", "r²SCAN+rVV10 relaxation of a slab, 5 runs (64 to 136 atoms): 44 to 943 s each on 16 vCPUs (AMD EPYC, Intel Xeon)."]}